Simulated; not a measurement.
{"property": "hyperfine couplings of a paramagnetic defect, as ESR and ENDOR would see them", "host": "β-Ga₂O₃", "formula": "Ga2O3", "defect": "Sr on a site of Ga", "symbol": "Sr_Ga", "charge": 1, "spin_S": "1", "lies_on": "site 2 of Ga's 2 kinds (6 O at a mean 2.00 Å in the crystal)", "method": "Every coupling is calculated by DFT, and not measured, in the plane-wave PAW program VASP 6.6.1 (a patched build), with the tensors as in Szász, Hornos, Marsman and Gali (Phys. Rev. B 88, 075202). Each is under its method's name: the screened hybrid HSE06; DD-PBE0, an unscreened hybrid with a share of 1/ε∞ = 0.265 of exact exchange (with ε∞ from r²SCAN in our DFT code); the meta-GGA r²SCAN; or the GGA PBEsol. With less exact exchange a trapped carrier tends to spread further. The cell has 170 sites, on r²SCAN's lattice from our DFT code, with the Γ point alone, a cutoff of 405 eV and the PAW files Ga_d_GW, O and Sr_sv_GW. The starting structure and the spin came from an earlier search over sites, shapes and spins, in r²SCAN and HSE06 in our DFT code. HSE06 relaxed it at that spin, aiming at forces under 0.05 eV/Å. Each method was then made self-consistent at that one structure and spin, from HSE06's orbitals. The contact term includes VASP's perturbative term for the core's polarisation at O, which VASP finds with a GGA's potential in every method. It leaves out the frozen core's polarisation at Ga and Sr. No zero-field splitting is given, since this method can't give one for spins on heavier atoms or on separate anions. The calculation is scalar-relativistic, with no spin–orbit coupling, and so has no g shift and no orbital term. It has no vibrations either. Nuclear spins, moments and abundances are from EasySpin's table, after Stone (IAEA INDC(NDS)-0658 and 0650).", "lab_check": "For nuclei other than transition-metal guests' own, the method passed its check against 73 measured couplings of 45 centres: HSE06's median error in a coupling's size was 7%, with 65 within 30%. DD-PBE0's was 7%, r²SCAN's 10% and PBEsol's 19%. HSE06's median error in 16 measured quadrupole couplings' sizes was 8%, and 58 of 71 centres had the point group of their source's model. Signs weren't checked, and many of the measured values were read from abstracts or from others' tables. Another 8 measured centres have no finished calculation.", "known_error": "In tests in HSE06 on a few centres, the largest coupling of the atom with the most spin changed by up to 7% in a cell twice as large (5 centres, in SiC, AlN, Si₃N₄ and HfO₂), by up to 3% with a higher cutoff and finer grids (9 centres), and by under 1% when relaxed further (10). In the first two of those tests, weaker couplings changed by up to 11% and 6%. All of those were at the Γ point. For five more centres in smaller cells of InGaZnO₄, In₂O₃ and ZnO, three of them at a mean-value point, the higher cutoff and finer grids changed none by over 4%. In narrower gaps the spin reaches further, and the errors are larger: for Se⁺ in Si, in PBEsol, 512 sites on a mesh changed the nearest Si's coupling by about 20%, and a weaker one by over a factor of two. Each PAW file was tested on a few small radicals or free ions, against all-electron X2C in PySCF in the same functional, with the coupling's operator by our own code. Each isotope below has VASP's error in a for the worst test with s-like spin, and for the worst with pure p or d spin, whose a comes from polarisation alone, where there was such a test. Those errors are percentages of the all-electron HSE06 value, and a positive one lies on the side away from zero. With p or d spin, much of r²SCAN's and PBEsol's difference from HSE06 in a is this error in the core's treatment, so b and the atoms' spins compare the functionals more fairly. The field gradients weren't tested in that way. Quadrupole couplings of B, Zn, Ga, Ge and In may be somewhat off. Searching 47 defects again, with three times the random moves, found a state that was over 0.1 eV lower at 5 of their 154 stable charges (3%), all in oxides.", "definitions": "Couplings are for H = S·A·I, with the state's whole spin S, and include the sign of the isotope's magnetic moment. The isotropic part a is the contact term. The axial part b is half of the dipolar principal value of largest size, so an axial tensor has a + 2b along its axis and a − b across it. At g = 2, 28.0 MHz splits a line by 1 mT. Vzz is the electric field gradient's principal value of largest size, and η is |Vxx − Vyy|/|Vzz|. In the methods other than HSE06, b and Vzz are from the principal values whose axes lie nearest to HSE06's. An atom's spin is the net spin, in electrons, of all the space that is nearer to it than to any other atom, so a vacancy's is shared among its neighbours. The parts by angular momentum are those within its PAW sphere, which misses much of a diffuse orbital and can take in some of a neighbour's. Places are in Å from the defect's middle. They and the axes are in the Cartesian frame of the primitive cell below. A small v is a vacancy.", "notes": ["The search met a lower state, at this charge or another, in which the host had rearranged further or another defect had formed. That state wasn't taken as a start."], "structure_in_HSE06": {"in_words": "One Sr lies 0.34 Å from a 6-fold site of Ga, with 7 O at 2.25 to 2.87 Å.", "atoms_as_element_x_y_z_spin": ["Sr 0.00 0.00 0.00 0.02", "O -2.25 0.00 -0.03 0.00", "O 2.07 0.00 1.12 0.00", "O 0.64 2.00 -1.14 0.63", "O 0.65 -2.00 -1.14 0.63", "O -0.17 -1.70 1.74 0.01", "O -0.17 1.71 1.74 0.01", "O 2.62 -2.98 -2.00 0.33", "O 2.63 2.98 -2.01 0.33"]}, "spin_on_all_atoms_by_element": {"HSE06": {"Ga": -0.03, "O": 2.01, "Sr": 0.02}, "DD-PBE0": {"Ga": -0.03, "O": 2.01, "Sr": 0.02}, "r²SCAN": {"Ga": -0.03, "O": 2.02, "Sr": 0.02}, "PBEsol": {"Ga": -0.02, "O": 2.0, "Sr": 0.02}}, "isotopes": {"⁸⁷Sr": {"I": "9/2", "γ/2π_MHz/T": -1.851, "Q_barn": 0.305, "natural_abundance_percent": 7.0, "tests_on_radicals": {"with s-like spin": {"all_electron_a_in_HSE06_MHz": -405, "VASP's_error_percent": {"HSE06": -2, "r²SCAN": 24, "PBEsol": -1}}, "VASP's_error_in_b_in_HSE06_percent": 8}}, "¹⁷O": {"I": "5/2", "γ/2π_MHz/T": -5.774, "Q_barn": -0.0256, "natural_abundance_percent": 0.038, "tests_on_radicals": {"with s-like spin": {"all_electron_a_in_HSE06_MHz": -275, "VASP's_error_percent": {"HSE06": 3, "r²SCAN": 15, "PBEsol": 6}}, "with pure p spin": {"all_electron_a_in_HSE06_MHz": -58.8, "VASP's_error_percent": {"HSE06": 5, "r²SCAN": 69, "PBEsol": 19}}, "VASP's_error_in_b_in_HSE06_percent": 2}}, "⁶⁹Ga": {"I": "3/2", "γ/2π_MHz/T": 10.248, "Q_barn": 0.171, "natural_abundance_percent": 60.108, "tests_on_radicals": {"with s-like spin": {"all_electron_a_in_HSE06_MHz": 1783, "VASP's_error_percent": {"HSE06": -1, "r²SCAN": -3, "PBEsol": 0}}, "with pure p spin": {"all_electron_a_in_HSE06_MHz": -310, "VASP's_error_percent": {"HSE06": 22, "r²SCAN": 31, "PBEsol": 5}}, "VASP's_error_in_b_in_HSE06_percent": -2}}}, "about_the_shells": "No symmetry was imposed on the runs. The approximate point group has those of the crystal's operations that keep the nearby atoms within 0.07 Å (0.2 Å in a flexible network, if its bonds match), and the main spins and their couplings within 15%, in HSE06 or on a mesh if one was run. Spins and tensors are averaged over it, since the supercell and its k-point often have less symmetry than the defect. Where they split like nuclei by more than that, the group found is too low. A shell is the nuclei of one element that lie about as far from the defect's middle and whose principal values match within about 5% of the largest, by symmetry or by chance. Its values are their mean, and its place, neighbours and axis are those of one of them. Only the defect's own atoms, those with the most spin and the most strongly coupled are given, and none that lies nearly as close to the defect's image in the next cell. The values are for one frozen structure, whose spin can be gathered on fewer atoms than ESR finds. A real centre that hops or tunnels between like distortions shows their average, and one on another of the host's sites may differ.", "approximate_point_group": "Cs", "shells": [{"nucleus": "⁸⁷Sr", "count": 1, "role": "the defect's own", "place_Å": "0.00 0.00 0.00", "from_the_nearest_atom_with_the_most_spin_Å": 2.39, "neighbours": "7 O at 2.25 to 2.87 Å", "spin_on_each_atom": {"HSE06": 0.02, "DD-PBE0": 0.021, "r²SCAN": 0.019, "PBEsol": 0.019}, "spin_in_its_sphere_in_HSE06": {"s": 0.003, "p": 0.014, "d": 0.009, "f": 0.003}, "isotropic_a_MHz": {"HSE06": -6.11, "DD-PBE0": -6.53, "r²SCAN": -6.68, "PBEsol": -1.91}, "axial_b_MHz": {"HSE06": -2.44, "DD-PBE0": -2.46, "r²SCAN": -2.56, "PBEsol": -2.63}, "principal_values_in_HSE06_MHz": [-11.0, -5.17, -2.16], "axis_of_b_in_HSE06": "0.00 1.00 0.00", "quadrupole_coupling_eQVzz/h_MHz": {"HSE06": -82.9, "DD-PBE0": -83.7, "r²SCAN": -81.0, "PBEsol": -76.7}, "η_in_HSE06": 0.02}, {"nucleus": "¹⁷O", "count": 2, "role": "the one with the most spin in HSE06", "place_Å": "0.65 -2.00 -1.14", "neighbours": "2 Ga at 1.89 to 2.07 Å and 1 Sr at 2.39 Å", "spin_on_each_atom": {"HSE06": 0.626, "DD-PBE0": 0.637, "r²SCAN": 0.566, "PBEsol": 0.483}, "spin_in_its_sphere_in_HSE06": {"s": 0.015, "p": 0.517}, "isotropic_a_MHz": {"HSE06": -44.6, "DD-PBE0": -45.4, "r²SCAN": -54.8, "PBEsol": -28.0}, "core's_part_of_a_in_HSE06_MHz": 41.1, "axial_b_MHz": {"HSE06": -48.1, "DD-PBE0": -49.0, "r²SCAN": -43.6, "PBEsol": -35.9}, "principal_values_in_HSE06_MHz": [-141, 3.91, 3.12], "axis_of_b_in_HSE06": "0.81 -0.49 -0.33", "quadrupole_coupling_eQVzz/h_MHz": {"HSE06": -9.84, "DD-PBE0": -10.1, "r²SCAN": -8.43, "PBEsol": -6.45}, "η_in_HSE06": 0.81}, {"nucleus": "¹⁷O", "count": 2, "place_Å": "2.62 -2.98 -2.00", "from_the_nearest_atom_with_the_most_spin_Å": 2.36, "neighbours": "3 Ga at 1.87 to 2.08 Å", "spin_on_each_atom": {"HSE06": 0.332, "DD-PBE0": 0.326, "r²SCAN": 0.346, "PBEsol": 0.337}, "spin_in_its_sphere_in_HSE06": {"s": 0.011, "p": 0.287}, "isotropic_a_MHz": {"HSE06": -35.2, "DD-PBE0": -35.6, "r²SCAN": -40.2, "PBEsol": -23.5}, "core's_part_of_a_in_HSE06_MHz": 23.3, "axial_b_MHz": {"HSE06": -27.3, "DD-PBE0": -26.8, "r²SCAN": -27.9, "PBEsol": -26.2}, "principal_values_in_HSE06_MHz": [-89.7, -8.11, -7.81], "axis_of_b_in_HSE06": "0.92 -0.28 -0.26", "quadrupole_coupling_eQVzz/h_MHz": {"HSE06": 3.33, "DD-PBE0": 3.29, "r²SCAN": 3.23, "PBEsol": 3.04}, "η_in_HSE06": 0.94}, {"nucleus": "⁶⁹Ga", "count": 2, "place_Å": "-0.16 -1.61 -2.80", "from_the_nearest_atom_with_the_most_spin_Å": 1.89, "neighbours": "4 O at 1.81 to 1.89 Å", "spin_on_each_atom": {"HSE06": -0.004, "DD-PBE0": -0.004, "r²SCAN": -0.004, "PBEsol": -0.001}, "spin_in_its_sphere_in_HSE06": {"s": -0.004, "p": -0.006, "d": 0.004}, "isotropic_a_MHz": {"HSE06": -30.5, "DD-PBE0": -30.6, "r²SCAN": -31.8, "PBEsol": -25.4}, "axial_b_MHz": {"HSE06": 0.64, "DD-PBE0": 0.65, "r²SCAN": 0.64, "PBEsol": 0.67}, "principal_values_in_HSE06_MHz": [-31.7, -30.7, -29.3], "quadrupole_coupling_eQVzz/h_MHz": {"HSE06": 23.5, "DD-PBE0": 23.9, "r²SCAN": 21.3, "PBEsol": 19.4}, "η_in_HSE06": 0.77}, {"nucleus": "⁶⁹Ga", "count": 2, "place_Å": "3.20 -3.04 -0.23", "from_the_nearest_atom_with_the_most_spin_Å": 2.9, "neighbours": "4 O at 1.82 to 1.87 Å", "spin_on_each_atom": {"HSE06": -0.006, "DD-PBE0": -0.006, "r²SCAN": -0.005, "PBEsol": -0.003}, "spin_in_its_sphere_in_HSE06": {"s": -0.002, "p": -0.004}, "isotropic_a_MHz": {"HSE06": -18.3, "DD-PBE0": -17.9, "r²SCAN": -20.9, "PBEsol": -19.0}, "axial_b_MHz": {"HSE06": -0.38, "DD-PBE0": -0.38, "r²SCAN": -0.45, "PBEsol": -0.32}, "principal_values_in_HSE06_MHz": [-19.0, -18.1, -17.6], "axis_of_b_in_HSE06": "0.43 0.00 0.90", "quadrupole_coupling_eQVzz/h_MHz": {"HSE06": 12.7, "DD-PBE0": 12.7, "r²SCAN": 12.6, "PBEsol": 12.6}, "η_in_HSE06": 0.59}, {"nucleus": "⁶⁹Ga", "count": 2, "place_Å": "-0.04 -3.19 0.41", "from_the_nearest_atom_with_the_most_spin_Å": 2.07, "neighbours": "6 O at 1.93 to 2.07 Å", "spin_on_each_atom": {"HSE06": -0.003, "DD-PBE0": -0.003, "r²SCAN": -0.003, "PBEsol": -0.002}, "spin_in_its_sphere_in_HSE06": {"s": -0.002, "p": -0.003, "d": 0.001}, "isotropic_a_MHz": {"HSE06": -17.0, "DD-PBE0": -16.9, "r²SCAN": -18.0, "PBEsol": -14.8}, "axial_b_MHz": {"HSE06": 0.28, "DD-PBE0": 0.28, "r²SCAN": 0.21, "PBEsol": 0.26}, "principal_values_in_HSE06_MHz": [-17.5, -17.2, -16.5], "axis_of_b_in_HSE06": "-0.51 -0.51 0.69", "quadrupole_coupling_eQVzz/h_MHz": {"HSE06": 15.0, "DD-PBE0": 15.3, "r²SCAN": 13.4, "PBEsol": 11.8}, "η_in_HSE06": 0.88}, {"nucleus": "⁶⁹Ga", "count": 2, "place_Å": "3.04 -4.59 -3.25", "from_the_nearest_atom_with_the_most_spin_Å": 4.11, "neighbours": "6 O at 1.93 to 2.08 Å", "spin_on_each_atom": {"HSE06": 0.001, "DD-PBE0": 0.001, "r²SCAN": 0.001, "PBEsol": 0.002}, "spin_in_its_sphere_in_HSE06": {"s": -0.002, "d": 0.003}, "isotropic_a_MHz": {"HSE06": -16.0, "DD-PBE0": -15.6, "r²SCAN": -17.6, "PBEsol": -11.9}, "axial_b_MHz": {"HSE06": 1.11, "DD-PBE0": 1.1, "r²SCAN": 1.05, "PBEsol": 1.09}, "principal_values_in_HSE06_MHz": [-17.2, -17.0, -13.7], "axis_of_b_in_HSE06": "-0.13 0.79 0.59", "quadrupole_coupling_eQVzz/h_MHz": {"HSE06": 18.8, "DD-PBE0": 18.9, "r²SCAN": 18.1, "PBEsol": 17.4}, "η_in_HSE06": 0.36}, {"nucleus": "⁶⁹Ga", "count": 2, "place_Å": "3.07 -1.49 -3.23", "from_the_nearest_atom_with_the_most_spin_Å": 3.24, "neighbours": "6 O at 1.92 to 2.07 Å", "spin_on_each_atom": {"HSE06": -0.003, "DD-PBE0": -0.003, "r²SCAN": -0.004, "PBEsol": -0.003}, "spin_in_its_sphere_in_HSE06": {"s": -0.002, "p": -0.003}, "isotropic_a_MHz": {"HSE06": -15.6, "DD-PBE0": -15.3, "r²SCAN": -17.7, "PBEsol": -16.1}, "axial_b_MHz": {"HSE06": 0.21, "DD-PBE0": 0.21, "r²SCAN": 0.24, "PBEsol": 0.18}, "principal_values_in_HSE06_MHz": [-15.9, -15.6, -15.1], "axis_of_b_in_HSE06": "0.79 -0.44 -0.44", "quadrupole_coupling_eQVzz/h_MHz": {"HSE06": 9.66, "DD-PBE0": 9.66, "r²SCAN": 9.31, "PBEsol": 9.12}, "η_in_HSE06": 0.48}], "agreement_between_methods": {"about": "Each is against HSE06. The overlap is 1 − Σ|s − s′|/Σ(|s| + |s′|) over all atoms, and is 1 where their spins are the same. The counts and the mean are over the shells above that have a principal value of 5 MHz or more in HSE06, and the mean is of the changes' sizes, in the principal value whose axis lies nearest to that of HSE06's largest. DD-PBE0 has nearly HSE06's share of exact exchange in this host, so their agreement is little test.", "DD-PBE0": {"overlap_of_the_atoms'_spins": 0.99, "shells_with_the_same_sign_of_a": "8 of 8", "same_strongest_shell": true, "mean_change_in_the_largest_principal_value_percent": 2}, "r²SCAN": {"overlap_of_the_atoms'_spins": 0.94, "shells_with_the_same_sign_of_a": "8 of 8", "same_strongest_shell": true, "mean_change_in_the_largest_principal_value_percent": 8}, "PBEsol": {"overlap_of_the_atoms'_spins": 0.86, "shells_with_the_same_sign_of_a": "8 of 8", "same_strongest_shell": true, "mean_change_in_the_largest_principal_value_percent": 17}}, "host_crystal": {"space_group": "C2/m", "primitive_cell_Å": ["0.0000 3.0398 0.0000", "-1.3888 0.0000 5.6410", "6.1283 -1.5199 0.0022"], "supercell_matrix": [[-2, -2, -1], [-4, 1, 0], [1, -1, -2]], "nearest_image_Å": 12.6}, "run_times": ["a rough start in PBEsol or PBEsol+U, an HSE06 relaxation, and the couplings in HSE06 and then in the three other methods, in VASP (170 atoms): 7,768 s on 32 vCPUs (AMD EPYC)."]}